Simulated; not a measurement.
{"formula": "FeNiPd6", "space_group": "P4/mmm", "property": "optical response and colour of a metal", "method": {"name": "r²SCAN", "program": "dft", "known_error": "In our tests on 21 metals, its reflectance near 633 nm missed the measured one by 4 percentage points in the median, but by 19 to 28 in copper, TiN and AuAl₂, and in an earlier test by 38 in VN."}, "notes": ["The spectrum is that of independent particles, without local fields or spin–orbit coupling. The free electrons' damping isn't calculated, but taken as 0.1 eV. The transitions between bands are smeared by 0.1 eV, and their lifetimes, which would smooth peaks and dips, are left out.", "A reflectance is a flat surface's at normal incidence, and the colour is that of its mirror reflection in daylight. They and ε are means over polarisations. The film is free-standing and has that mean ε, and the sunlight is AM1.5G. The sphere is far smaller than the wavelength, and a value for a range is a mean over photon energy.", "These are the figures of the magnetic order that is given, and can change much with that order. The plasma energy and colour can be far off if the moments are false.", "The lowest plasmon is taken as the first energy at which ε₁ rises through zero with an ε₂ under 2, or under 5 if that zero is sharp.", "The remaining notes are on the crystal's structure and ground state.", "r²SCAN puts the magnetic metals Cr, Fe and Co too low in energy beside many of their compounds, so one that has been made can seem unstable, most of all where that element is among its competing phases.", "r²SCAN can give a metal moments that are too large, or that the real one lacks, and can choose the wrong order."], "structure": {"cell": {"a": 5.457, "c": 3.833}, "sites": [["Fe", "1a", 0, 0, 0], ["Ni", "1c", 0.5, 0.5, 0], ["Pd", "2f", 0, 0.5, 0], ["Pd", "4k", 0.2491, 0.2491, 0.5]], "relaxed_in": "r²SCAN", "starting_structure": "a calculated one from the Alexandria database"}, "values": {"unscreened_plasma_energy_of_free_electrons_eV": 5.68, "least_unscreened_plasma_energy_over_polarisations_eV": 5.6, "polarisation_of_plasmon_and_onset": "none, as they are those of the mean ε", "lowest_plasmon_eV": null, "interband_onset_eV": null, "reflectance_percent": {"450 nm": 64, "550 nm": 68, "633 nm": 73, "650 nm": 74}, "permittivity_at_633_nm": {"ε1": -18, "ε2": 22}, "interband_ε2": {"0.5 eV": 59, "0.75 eV": 62, "1 eV": 49, "1.25 eV": 42, "1.5 eV": 37, "2 eV": 21, "3 eV": 12, "5 eV": 5.1}, "plasmonic_quality_−ε1/ε2_at_633_nm": 0.8, "colour_CIELAB": {"L*": 86, "a*": 2, "b*": 4, "C*": 4}, "sunlight_absorbed_by_an_opaque_piece_percent": 29, "daylight_through_a_10_nm_film_percent": 21, "width_of_hyperbolic_range_eV": 0.0, "absorption_of_a_small_sphere_in_water_um2_per_um3": {"400 to 700 nm": 14, "700 to 1350 nm": 3.2}, "mean_interband_ε2_from_800_to_2500_nm": 50}, "ground_state": {"method": "r²SCAN", "program": "dft", "energy_above_hull_meV_per_atom": 45, "magnetic_order": "ferromagnetic"}, "notes_on_the_results": {"notes": ["The free electrons' plasma energy is 5.68 eV (5.7 across c and 5.6 along c). The mean ε₁ first rises through zero at 7.80 eV, but with an ε₂ of 2.0 that is too damped to count as a plasmon. With such a loss a zero counts only if its width is under a fifth of its energy, and this one's width is 5.96 eV. The mean ε has no plasmon up to 24 eV.", "The mean ε₂ of the transitions between bands is already over 1 at 0.3 eV, the lowest energy that is looked at, so no onset is given.", "The absorption of a small sphere of it in water has no strong, clear peak between 0.5 and 5 eV, but rises to 101 μm² per μm³ by 5 eV. The sphere's plasmon needs ε₁ near −3.5 and a small ε₂."]}, "run_times": {"this_property": ["r²SCAN single point with independent-particle optics (8 atoms, 784 k-points, 392-point k-mesh for the optics, 152 bands, k·p interpolation between the k-points, spin-polarised): 4.9 min on 4 vCPUs (Intel Xeon)."]}}